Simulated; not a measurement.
{"formula": "ScTiIr", "space_group": "Pnma", "property": "relaxed structure and formation energy", "method": {"name": "r²SCAN", "program": "dft", "known_error": "On alloys and other crystals with few anions or none in our tests, it missed measured formation enthalpies by 0.05 eV per atom and volumes by 1.5% on average. Its competing phases and elements may have used any of our builds. Put on one zero, their energies agreed within 0.13 meV per atom in nine of ten, but about one magnetic run in fifty ended in another state."}, "notes": ["A learned potential took the relaxation's first steps, and DFT finished it. No distortion of lower symmetry was looked for, except any that an order of spins or orbitals brings, so the crystal may be unstable against one.", "The values with spin–orbit coupling rest on a further run, with no atom moved. All the others leave it out.", "The hull is built from a list of measured and predicted phases of these elements, in the same method. Most of those were relaxed by a learned potential and then loosely by DFT, which in a few left the potential's cell as it was.", "In our tests the cohesive energies of 22 transition metals missed by 0.4 eV per atom on average, and a compound carries its elements' errors in proportion.", "The states at the Fermi level are averaged over about 0.1 eV.", "The formation energy is relative to hcp Sc (ferromagnetic in r²SCAN, unlike the real metal; the moments lower that metal by about 40 meV per Sc atom), ω-Ti (lower in r²SCAN than its usual form) and fcc Ir.", "Our list of phases has no other structure of this formula, so none was compared."], "values": {"formation_energy_eV_per_atom": -0.855, "energy_above_hull_meV_per_atom": 0, "cohesive_energy_eV_per_atom": 6.13, "band_gap_eV": 0.0, "states_at_fermi_level_per_eV_per_atom": 0.92, "unenhanced_sommerfeld_coefficient_mJ_per_K2_per_mol_of_atoms": 2.18, "density_g_per_cm3": 8.69, "volume_Å3_per_atom": 18.15, "magnetic_order": "none", "formation_energy_with_spin_orbit_eV_per_atom": -0.858, "band_gap_with_spin_orbit_eV": 0.0, "states_at_fermi_level_with_spin_orbit_per_eV_per_atom": 0.86, "dimensions_of_bonding": 3, "is_polar": false, "nearest_neighbours_Å": {"Ti–Ir": 2.47, "Sc–Ir": 2.72}, "neighbours": {"Sc": "5 Ir (1 at 2.72, 2 at 2.90 and 2 at 3.11 Å), 6 Ti at 3.05 to 3.21 Å and 4 Sc (2 at 3.42 and 2 at 3.56 Å)", "Ti": "4 Ir (1 at 2.47, 2 at 2.58 and 1 at 2.70 Å), 6 Sc at 3.05 to 3.21 Å and 2 Ti at 3.09 Å", "Ir": "4 Ti (1 at 2.47, 2 at 2.58 and 1 at 2.70 Å) and 5 Sc (1 at 2.72, 2 at 2.90 and 2 at 3.11 Å)"}, "lowest_mixture_of_other_formulas": [{"formula": "Ti2Ir", "space_group": "I4/mmm", "share_of_atoms": 0.5, "formation_energy_eV_per_atom": -0.781, "structure_is_by_analogy": true}, {"formula": "Sc11Ir4", "space_group": "Fm-3m", "share_of_atoms": 0.357, "formation_energy_eV_per_atom": -0.746, "structure_is_from": "the Materials Project"}, {"formula": "ScIr", "space_group": "Pm-3m", "share_of_atoms": 0.143, "formation_energy_eV_per_atom": -1.122, "structure_is_from": "the Materials Project"}], "energy_above_that_mixture_meV_per_atom": -38}, "structure": {"cell": {"a": 6.509, "b": 4.304, "c": 7.775}, "sites": [["Sc", "4c", 0.0128, 0.25, 0.1822], ["Ti", "4c", 0.1458, 0.25, 0.573], ["Ir", "4c", 0.267, 0.25, 0.9051]], "relaxed_in": "r²SCAN", "before_relaxation": {"source": "a guess, made by putting other elements into another crystal's structure, and relaxing or resizing it with learned potentials", "space_group": "Pnma", "cell": {"a": 6.532, "b": 4.331, "c": 7.702}, "sites": [["Sc", "4c", 0.017, 0.25, 0.1816], ["Ti", "4c", 0.1462, 0.25, 0.5726], ["Ir", "4c", 0.2655, 0.25, 0.9006]]}}, "notes_on_the_results": {"notes": ["The relaxed crystal is itself among the listed phases, one built by analogy with a form of ScIrGe.", "No lower state came from starting with parallel or opposed spins."]}, "run_times": {"relaxation_and_ground_state": ["The learned potential PET-MAD, first guess at the structure, which DFT may not use (12 atoms): 13 s on 4 vCPUs (AMD EPYC).", "r²SCAN single point, 3 runs (12 atoms): from 16 s (210 k-points, light settings) to 18 s (240 k-points, light settings) on 4 vCPUs (AMD EPYC), summing to 52 s.", "r²SCAN single point, 16 runs: from 10 s (12 atoms, 210 k-points, spin-polarised, light settings) to 36 s (24 atoms, 120 k-points, spin-polarised, light settings) on 16 vCPUs (AMD EPYC), summing to 4.2 min.", "r²SCAN relaxation (12 atoms, 168 k-points, 7 steps): 15 s on 16 vCPUs (AMD EPYC).", "r²SCAN single point with band energies (12 atoms, 210 k-points, bands at 198 k-points): 15 s on 16 vCPUs (AMD EPYC).", "r²SCAN single point with density of states (12 atoms, 108 k-points, 864-point k-mesh for the density of states): 11 s on 16 vCPUs (AMD EPYC).", "r²SCAN+SOC single point with density of states (12 atoms, 108 k-points, 864-point k-mesh for the density of states): 49 s on 16 vCPUs (AMD EPYC).", "Together these used 96 vCPU-minutes."]}}